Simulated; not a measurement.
{"what": "The least recoil energy that knocks O off a surface, as in sputtering and in the ion step of plasma atomic layer etching", "surface": "bare TiN(100), then modified (N replaced by 2 O: 2 in the cell, or 2.8 per nm²)", "kick": "It's given to the O atom, along the outward normal.", "series": "Other records change the material, its ending, the modifier, its coverage, the kicked atoms or the angle.", "method": "Born–Oppenheimer molecular dynamics in plane-wave PAW DFT, with r²SCAN in VASP, a cutoff of 400 eV and no dipole correction. It has a shifted 2×2 mesh, Gaussian smearing of 0.2 eV, whose free energy it follows, and the PAW files N, O and Ti_pv.", "search": "The kicked atoms are given one common velocity, and the rest start still, at 0 K. Velocity Verlet moves them on VASP's forces, with no thermostat and a time step that keeps each move under about 0.1 Å. As bonds stretch, the electrons are solved again from spin-polarised starts, and a lower state is taken. A trial near the threshold then goes back to about where that state became the lower. The energy that it still gains is added to the outward motion of the kicked atoms and their ligands. A trial ends once the leading atom has turned back, or has come clear, with whatever it carries, by 2.5 Å more than the covalent radii's sum and at least 4 Å, or by 0.8 Å less once it's over the whole slab and pulled by under 0.2 eV/Å. One that does neither in 1.6 ps or 700 steps, or that nears the slab's next image, counts as not leaving. One that is clear counts as leaving if it has energy to spare. That is its kinetic energy along the normal, less the binding that remains and the numerical drift of the total energy, of which a hot molecule, or one with atoms that weren't kicked, is charged only its rise's share. The binding comes from the slab and the fragment calculated apart, each neutral and as it stands. Kicks are tried until one that takes it off and one that doesn't lie within 6%. That assumes that a stronger kick never does less, which can fail where the atom runs into others or can take them with it. Where that seemed likely, a weaker kick was tried too.", "limits": "This is one site and one direction, and counts only the first flight. What leaves is taken to be neutral, and the electrons stay in their lowest state that was found. Their total spin is free to change, which a real flight may be too quick for, and would then cost more. There are no vibrations, which would spread the threshold, and no spin–orbit coupling, which would lower it for a heavy open-shell atom. It isn't the ion energy at which sputtering begins, since an ion passes on only part of its energy, and that has to be turned outwards.", "check_against_measurements": "Three thresholds in r²SCAN were checked against electron-beam damage. A threshold's largest part is the energy to free an atom, which was checked by 24 elements' cohesive energies, without zero-point or spin–orbit terms. In r²SCAN those are a mean of 0.36 eV (6%) off, and the differences between elements 0.51 eV (25%), of which 94% have the right sign. The three thresholds meet the marks that were set beforehand, and those differences miss theirs, of 20%. Neither check has a surface of this sort, so it's unchecked.", "slab": "Ti₃₂N₃₀O₄, over 71 Å². The slab was cut from the bulk crystal, with 4 atomic layers. The lowest 2 are held at the bulk's places. The modified layer is the lowest, in r²SCAN+rVV10 in our DFT code, of those that learned potentials proposed after 5,909 trial structures. A plasma leaves a layer that is less ordered, and often thicker. Its lattice is r²SCAN+rVV10's, from our DFT code. Its free atoms were relaxed in r²SCAN in VASP, to a largest force of 0.04 eV/Å.", "threshold_in_r²SCAN": {"eV": 8.33, "between_eV": [8.075, 8.519], "found": "where the spare energy vanishes, by interpolation", "the_O_leaves_just_above_it_as": "O", "ratio_to_the_frozen_removal_energy": 1.12}, "the_kicked_atoms": {"about": "In r²SCAN, before the kick. Bonds are judged by distance, up to 1.25 times the covalent radii's sum, but none is counted between a compound's cations, and only one for an H on a non-metal. Bader's charges scatter by about 0.1 e between like atoms.", "kicked_mass_Da": 16.0, "depth_of_the_O_under_the_highest_atom_Å": 0.0, "bonds_to_the_rest_Å": {"O–Ti": [1.64]}, "Bader_charges_e": {"the_kicked_O": -0.89, "mean_of_the_atoms_that_hold_it": {"Ti": 1.99}}}, "frozen_removal_energy": {"about": "The energy to take the kicked atoms far away with every atom frozen, theirs and the slab's, as single points on the r²SCAN structure. The slab and the free atoms are each neutral, and each the lowest that a few starting spins led to. The other methods start from r²SCAN's electronic states, and only rVV10 has long-range dispersion. Nothing relaxes, so it's more than a desorption energy.", "eV": {"r²SCAN": 7.45, "r²SCAN+rVV10": 7.49, "PBEsol": 8.03, "RPBE": 7.35}, "the_methods": "agree that it costs energy", "spread_eV": 0.68, "spread_%_of_r²SCAN's": 9.1, "moments_in_r²SCAN_μB": {"free O": 2, "the slab that is left": 2.57}, "note": "The slab that is left has 2.0 μB in PBEsol and 2.0 μB in RPBE."}, "trials_in_r²SCAN": [{"kick_eV": 8.075, "outcome": "O comes clear, but would fall back", "after_fs": 85, "steps_calculated": 48, "highest_rise_Å": 3.06, "kinetic_energy_along_the_normal_eV": 0.16, "binding_that_remains_eV": 0.51, "spare_eV": -0.32, "gained_by_changes_of_spin_state_eV": 0.03, "drift_of_the_total_energy_%_of_the_kick": -0.3}, {"kick_eV": 8.519, "outcome": "O leaves", "after_fs": 62, "steps_calculated": 36, "highest_rise_Å": 3.1, "kinetic_energy_along_the_normal_eV": 0.84, "binding_that_remains_eV": 0.49, "spare_eV": 0.24, "gained_by_changes_of_spin_state_eV": 0.01, "drift_of_the_total_energy_%_of_the_kick": 1.2}, {"kick_eV": 10.73, "outcome": "O leaves", "after_fs": 42, "steps_calculated": 46, "highest_rise_Å": 3.21, "kinetic_energy_along_the_normal_eV": 3.2, "binding_that_remains_eV": 0.4, "spare_eV": 2.73, "drift_of_the_total_energy_%_of_the_kick": 0.6}], "the_slowest_flight_that_left": {"about": "In r²SCAN, after the kick of 8.519 eV. The rise, the kinetic energy and the pull are along the normal, for the centre of mass of the kicked atoms with any ligands that hung on them, less any that have broken away. Their moment is that within the PAW spheres, which hold only part of it.", "columns": ["fs", "rise_Å", "kinetic_energy_eV", "the_cell's_potential_energy_eV", "pull_back_eV_per_Å", "moment_μB"], "rows": [[5.66, 0.53, 5.73, 2.75, 6.74, 0.0], [12.96, 1.06, 3.4, 4.91, 3.07, 0.93], [20.58, 1.5, 2.29, 5.95, 2.03, 1.06], [31.89, 2.03, 1.46, 6.82, 1.22, 1.18], [45.88, 2.56, 1.03, 7.45, 0.51, 1.23], [59.19, 3.01, 0.85, 7.67, 0.24, 1.27]], "hardest_pull_eV_per_Å": 6.79, "at_a_rise_of_Å": 0.44, "as_O_comes_clear": {"angle_from_the_normal_deg": 1, "kinetic_energy_of_its_sideways_motion_eV": 0.0, "kinetic_energy_of_the_slab_eV": 0.12, "largest_move_of_an_atom_of_the_slab_Å": 0.38}}, "least_energy_of_a_particle_that_could_give_the_kick": {"about": "By the kinematics of one elastic head-on collision, from the r²SCAN threshold. They hold only for one direct hit from behind the atom, as by an electron that has crossed a thin foil, and aren't thresholds for a plasma's ions.", "an_ion_eV": {"He": 13.0, "Ne": 8.44, "Ar": 10.2, "Kr": 15.5, "Xe": 21.5}, "an_electron_keV": 57.5}, "tests_of_the_method": {"The frozen removal energy in r²SCAN on a shifted 4×4 mesh": {"eV": 7.46, "difference_eV": 0.01, "difference_%": 0.2}}, "structure": {"about": "In Å, with atoms counted from 0.", "cell": [[8.449, 0.0, 0.0], [0.0, 8.449, 0.0], [0.0, 0.0, 22.4]], "symbols": ["Ti", "Ti", "Ti", "Ti", "Ti", "Ti", "Ti", "Ti", "N", "N", "N", "N", "N", "N", "N", "N", "Ti", "Ti", "Ti", "Ti", "Ti", "Ti", "Ti", "Ti", "N", "N", "N", "N", "N", "N", "N", "N", "Ti", "Ti", "Ti", "Ti", "Ti", "Ti", "Ti", "Ti", "N", "N", "N", "N", "N", "N", "N", "N", "Ti", "Ti", "Ti", "Ti", "Ti", "Ti", "Ti", "Ti", "N", "N", "N", "N", "N", "N", "O", "O", "O", "O"], "positions": [[2.112, 4.224, 2.0], [4.224, 6.336, 2.0], [2.112, 0.0, 2.0], [4.224, 2.112, 2.0], [6.336, 4.224, 2.0], [0.0, 6.336, 2.0], [6.336, 0.0, 2.0], [0.0, 2.112, 2.0], [4.224, 4.224, 2.0], [6.336, 6.336, 2.0], [4.224, 0.0, 2.0], [6.336, 2.112, 2.0], [0.0, 4.224, 2.0], [2.112, 6.336, 2.0], [0.0, 0.0, 2.0], [2.112, 2.112, 2.0], [4.224, 4.224, 4.112], [6.336, 6.336, 4.112], [4.224, 0.0, 4.112], [6.336, 2.112, 4.112], [0.0, 4.224, 4.112], [2.112, 6.336, 4.112], [0.0, 0.0, 4.112], [2.112, 2.112, 4.112], [6.336, 4.224, 4.112], [0.0, 6.336, 4.112], [6.336, 0.0, 4.112], [0.0, 2.112, 4.112], [2.112, 4.224, 4.112], [4.224, 6.336, 4.112], [2.112, 0.0, 4.112], [4.224, 2.112, 4.112], [6.337, 4.293, 6.268], [0.0, 6.337, 6.207], [6.337, -0.068, 6.268], [0.0, 2.112, 6.338], [2.112, 4.293, 6.268], [4.224, 6.337, 6.207], [2.112, -0.068, 6.268], [4.224, 2.112, 6.338], [0.0, 4.226, 6.266], [2.112, 6.337, 6.254], [0.0, -0.002, 6.266], [2.112, 2.112, 6.281], [4.224, 4.226, 6.266], [6.337, 6.337, 6.254], [4.224, -0.002, 6.266], [6.336, 2.112, 6.281], [0.0, 4.118, 8.296], [2.113, 6.337, 8.866], [0.0, 0.106, 8.296], [2.112, 2.112, 8.303], [4.225, 4.118, 8.296], [6.338, 6.337, 8.867], [4.225, 0.106, 8.296], [6.337, 2.112, 8.303], [2.112, 4.232, 8.39], [4.224, 2.112, 8.509], [6.337, -0.008, 8.39], [0.0, 2.112, 8.509], [2.112, -0.008, 8.39], [6.337, 4.232, 8.39], [2.115, 6.337, 10.509], [8.449, 6.337, 8.358], [6.34, 6.337, 10.509], [4.225, 6.337, 8.358]], "held_atoms": [0, 1, 2, 3, 4, 5, 6, 7, 8, 9, 10, 11, 12, 13, 14, 15, 16, 17, 18, 19, 20, 21, 22, 23, 24, 25, 26, 27, 28, 29, 30, 31], "kicked_atoms": [62], "direction_of_the_kick": [0, 0, 1], "moves_of_over_0.2_Å_by_the_end_of_the_trial_at_8.519_eV": {"Ti 49": [0.0, 0.0, 0.38], "N 56": [0.0, 0.06, 0.21], "N 60": [0.0, -0.06, 0.21], "O 62": [0.0, 0.0, 3.1]}}, "run_times": ["r²SCAN relaxation in VASP (66 atoms): 1,972 s on 32 vCPUs (AMD EPYC).", "single point in VASP (r²SCAN), 7 runs (65 to 66 atoms): 292 to 1,830 s each on 32 vCPUs (AMD EPYC, Intel Xeon).", "single points of a free atom or molecule in VASP, in several spin states (r²SCAN) (1 atoms): 37 s on 16 vCPUs (AMD EPYC).", "a leg of a r²SCAN trajectory in VASP, 11 runs (66 atoms): 2,017 to 6,995 s each on 32 vCPUs (AMD EPYC, Intel Xeon).", "single points in VASP (r²SCAN, r²SCAN+rVV10, PBEsol, RPBE), 2 runs (65 to 66 atoms): 215 to 1,549 s each on 32 vCPUs (AMD EPYC).", "single points of a free atom or molecule in VASP, in several spin states (r²SCAN, r²SCAN+rVV10, PBEsol, RPBE) (1 atoms): 45 s on 16 vCPUs (AMD EPYC).", "r²SCAN single point in VASP, with Bader's charges by critic2 (66 atoms): 188 s on 32 vCPUs (AMD EPYC)."]}